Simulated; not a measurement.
{"material": "amorphous B₄₉Si₃₀Al₂₁ oxide", "family": "silicate glasses and oxynitrides", "design": {"base": "B", "second": "Si", "second_percent": 30, "third": "Al", "third_percent": 21, "fourth": null, "fourth_percent": 0, "nitrogen": 0}, "nominal_atomic_percent": {"Al": 7.92, "B": 18.49, "O": 62.26, "Si": 11.32}, "method": "One cell of this glass, which learned potentials quenched from the melt and DFT then relaxed. One cell's values scatter about the glass's. Springs kept the hot anions from pairing. So fast a quench leaves more disorder than a real glass has, and the composition may really crystallise or unmix. VASP then calculated the cells in r²SCAN+rVV10 at one k-point, without spin. A cell counts as relaxed if no force is over 0.15 eV/Å. A learned potential proposes how the ions follow a strain or a field, and directions in which it slides are pinned. That can leave one cell's modulus a fifth too high. The moduli are Voigt's averages, an upper bound. Neighbours are counted within 1.32 times the cation's usual distance to its three nearest anions, and their means are over the cations. The mean bond length averages each kind of bond's median. The formation energy is from the elements' crystals and molecules, whose runs had their own cutoff and k-meshes, with no correction. The electrons' responses are plain r²SCAN's. The spectrum is of independent electrons on a finer mesh, with the empty bands raised by HSE06's shift. Tauc's line is fitted where α is 30,000 to 200,000 per cm, and no gap is given where it ends well below the cells' lowest transitions. The index is at 633 nm, from ε∞ in a finite field, with that spectrum's dispersion.", "check_against_measurements": {"summary": "Against measurements on dense films and bulk glasses of oxides and oxynitrides, this method's mean error, and its root-mean-square error in a change, were: density 1% low and 5% (45 cases); Young's modulus 18% low and 21% (29 cases); index 1% high and 3% (34 cases); dielectric constant κ 3% low and 37% (76 cases); Tauc gap 13% low and 23% (31 cases, and 1 with no value). Over amorphous materials of all sorts, they were 1% high and 2% for 50 bond lengths, and 1% high and 13% for 53 coordination numbers. No formation energy or thermal conductivity was compared.", "properties": {"density": {"bar": "met", "least_change_taken_as_resolved": "12%"}, "Young's modulus": {"bar": "missed, with an error in a change of 21% (23% among films), against a bar of 11% and 64% for predicting no change", "least_change_taken_as_resolved": "26%"}, "refractive index": {"bar": "missed, with an error in a change of 4.1% among films, against a bar of 3.5% and 19% for predicting no change", "least_change_taken_as_resolved": "7%"}, "dielectric constant κ": {"bar": "missed, with an error in a change of 37% (45% among films), against a bar of 15% and 90% for predicting no change", "least_change_taken_as_resolved": "57%"}, "Tauc gap": {"bar": "missed, with an error in a change of 23%, against a bar of 9% and 39% for predicting no change", "least_change_taken_as_resolved": "26%"}, "mean bond length": {"bar": "missed, with an error in a change of 2.7% among films, against a bar of 2% and 22% for predicting no change", "least_change_taken_as_resolved": "4%"}, "mean coordination number": {"bar": "missed, with an error in a change of 13% (15% among films), against a bar of 10% and 69% for predicting no change", "least_change_taken_as_resolved": "17%"}}}, "atoms_in_the_cell": {"Al": 8, "B": 18, "O": 61, "Si": 11}, "density_g_per_cm3": 2.22, "youngs_modulus_gpa": 50.083, "mean_coordination": 3.568, "mean_bond_length_angstrom": 1.56, "formation_energy_ev_per_atom": -2.787, "bulk_modulus_gpa": 34.993, "shear_modulus_gpa": 19.851, "failures": [], "structure_from_the_learned_potential": {"cubic_cell_side_angstrom": 10.831, "positions_angstrom": {"Al": [[2.461, 0.71, 3.916], [3.962, 10.002, 5.7], [9.841, 5.155, 3.453], [6.229, 2.374, 0.72], [8.849, 2.632, 7.107], [0.342, 4.107, 5.656], [6.558, 3.776, 5.69], [0.698, 7.629, 2.565]], "B": [[1.947, 10.072, 1.512], [0.66, 1.558, 6.826], [8.553, 2.64, 2.462], [9.923, 6.504, 6.161], [9.218, 8.787, 3.208], [4.525, 2.065, 5.425], [0.937, 0.28, 10.335], [3.465, 2.823, 1.658], [1.29, 10.137, 6.395], [7.569, 0.207, 7.708], [10.824, 2.348, 3.498], [4.349, 5.873, 10.1], [1.333, 6.158, 7.014], [1.686, 2.223, 8.832], [1.875, 8.189, 8.069], [3.448, 3.448, 3.877], [7.704, 8.956, 1.243], [5.036, 7.65, 4.881]], "O": [[3.977, 0.837, 5.007], [3.702, 3.177, 5.168], [10.649, 2.634, 6.524], [6.913, 9.906, 7.219], [1.884, 0.164, 0.506], [0.092, 10.044, 10.11], [3.297, 4.665, 3.335], [4.626, 5.475, 8.857], [3.265, 5.376, 10.777], [4.676, 3.021, 1.213], [0.878, 1.414, 9.611], [6.304, 7.144, 4.958], [0.344, 0.311, 6.452], [3.27, 2.33, 3.016], [8.993, 5.122, 10.793], [9.73, 1.987, 2.754], [2.178, 10.15, 5.355], [2.29, 3.163, 1.047], [1.818, 1.859, 7.508], [0.12, 3.713, 3.891], [8.372, 0.979, 6.972], [7.385, 0.54, 9.033], [5.72, 2.22, 5.932], [10.483, 8.509, 3.595], [6.968, 3.467, 10.445], [7.297, 5.638, 8.932], [8.202, 8.822, 4.129], [0.001, 6.643, 7.148], [8.752, 7.167, 6.114], [10.484, 7.362, 10.615], [1.942, 6.839, 3.353], [2.278, 7.029, 7.47], [10.269, 5.603, 5.145], [0.909, 1.493, 3.937], [7.449, 2.133, 1.997], [8.931, 8.852, 1.883], [1.589, 4.951, 6.493], [5.141, 6.812, 10.715], [8.239, 6.17, 3.703], [2.25, 3.364, 9.259], [0.743, 4.937, 10.735], [1.882, 8.211, 9.454], [8.28, 3.591, 5.795], [6.22, 4.267, 4.014], [6.616, 8.203, 1.63], [4.391, 6.928, 2.392], [6.551, 5.603, 1.725], [10.506, 6.123, 2.032], [4.029, 6.712, 4.941], [2.475, 10.283, 2.689], [8.906, 3.525, 8.605], [1.331, 9.252, 7.418], [5.624, 9.444, 9.518], [1.323, 8.757, 1.205], [5.873, 7.506, 7.702], [7.701, 9.811, 0.227], [5.759, 0.785, 0.24], [4.274, 9.613, 7.323], [4.825, 8.953, 4.681], [5.993, 5.011, 6.726], [8.581, 4.078, 2.696]], "Si": [[3.417, 6.28, 3.52], [5.677, 9.089, 7.939], [0.684, 8.577, 10.455], [7.192, 4.998, 3.043], [10.339, 5.836, 0.361], [6.56, 10.586, 10.186], [7.839, 7.418, 4.802], [5.655, 6.928, 1.395], [5.978, 5.908, 8.018], [8.013, 4.364, 9.651], [2.174, 4.206, 10.643]]}}, "structure_relaxed_by_dft": {"cubic_cell_side_angstrom": 10.824, "positions_angstrom": {"Al": [[2.468, 0.695, 3.912], [3.948, 9.998, 5.714], [9.846, 5.155, 3.455], [6.214, 2.397, 0.698], [8.848, 2.642, 7.08], [0.357, 4.104, 5.643], [6.553, 3.777, 5.683], [0.699, 7.621, 2.561]], "B": [[1.933, 10.064, 1.512], [0.66, 1.554, 6.808], [8.574, 2.637, 2.421], [9.926, 6.492, 6.174], [9.218, 8.769, 3.22], [4.523, 2.061, 5.438], [0.913, 0.283, 10.321], [3.472, 2.828, 1.664], [1.277, 10.122, 6.386], [7.569, 0.211, 7.697], [0.013, 2.344, 3.484], [4.338, 5.875, 10.1], [1.349, 6.14, 7.021], [1.69, 2.22, 8.811], [1.873, 8.186, 8.068], [3.446, 3.435, 3.881], [7.701, 8.967, 1.262], [5.024, 7.629, 4.905]], "O": [[3.968, 0.835, 5.023], [3.7, 3.175, 5.175], [10.645, 2.639, 6.517], [6.898, 9.907, 7.209], [1.845, 0.171, 0.516], [0.066, 10.036, 10.096], [3.282, 4.651, 3.336], [4.621, 5.482, 8.852], [3.248, 5.377, 10.769], [4.684, 3.055, 1.225], [0.876, 1.41, 9.583], [6.297, 7.129, 4.968], [0.339, 0.31, 6.432], [3.289, 2.315, 3.016], [8.975, 5.109, 10.782], [9.753, 1.985, 2.718], [2.173, 10.13, 5.349], [2.29, 3.163, 1.056], [1.823, 1.851, 7.487], [0.129, 3.713, 3.884], [8.372, 0.989, 6.96], [7.388, 0.539, 9.026], [5.723, 2.221, 5.944], [10.483, 8.481, 3.611], [6.934, 3.478, 10.395], [7.29, 5.666, 8.926], [8.192, 8.809, 4.136], [0.005, 6.614, 7.175], [8.746, 7.146, 6.125], [10.463, 7.35, 10.595], [1.952, 6.834, 3.33], [2.284, 7.028, 7.464], [10.287, 5.611, 5.138], [0.932, 1.5, 3.942], [7.473, 2.142, 1.93], [8.935, 8.845, 1.89], [1.603, 4.935, 6.489], [5.131, 6.809, 10.723], [8.237, 6.16, 3.713], [2.257, 3.358, 9.253], [0.729, 4.921, 10.72], [1.874, 8.209, 9.456], [8.279, 3.603, 5.769], [6.211, 4.26, 4.008], [6.625, 8.192, 1.625], [4.424, 6.908, 2.423], [6.571, 5.593, 1.716], [10.498, 6.116, 2.023], [4.019, 6.683, 4.955], [2.477, 10.265, 2.686], [8.891, 3.539, 8.576], [1.325, 9.249, 7.42], [5.652, 9.43, 9.521], [1.302, 8.748, 1.203], [5.852, 7.508, 7.682], [7.682, 9.869, 0.282], [5.714, 0.821, 0.201], [4.255, 9.622, 7.345], [4.805, 8.932, 4.712], [5.997, 5.004, 6.725], [8.587, 4.072, 2.701]], "Si": [[3.419, 6.262, 3.524], [5.667, 9.089, 7.938], [0.663, 8.573, 10.446], [7.197, 4.985, 3.041], [10.322, 5.827, 0.354], [6.554, 10.602, 10.188], [7.83, 7.405, 4.815], [5.666, 6.917, 1.401], [5.967, 5.913, 8.009], [7.998, 4.375, 9.628], [2.166, 4.2, 10.637]]}}, "run_times": ["melt and quench on the learned potential PET-MAD-S 1.6 (with VASP's single points, to correct its pressure), 6 runs (98 to 101 atoms): 4,724 to 5,955 s each on 4 vCPUs (AMD EPYC).", "r²SCAN+rVV10 relaxation in VASP, 6 runs (98 to 101 atoms): 207 to 1,908 s each on 16 vCPUs (AMD EPYC, Intel Xeon).", "r²SCAN response to a field in VASP, 4 runs (98 to 101 atoms): 761 to 1,829 s each on 16 vCPUs (AMD EPYC, Intel Xeon).", "r²SCAN response to a field in VASP (again, by damped steps, as the Born charges had missed their sum rule), 4 runs (98 to 101 atoms): 1,901 to 2,195 s each on 16 vCPUs (AMD EPYC, Intel Xeon).", "r²SCAN+rVV10 force constants in VASP, 4 runs (98 to 101 atoms): 473 to 536 s each on 16 vCPUs (AMD EPYC).", "r²SCAN+rVV10 elastic constants in VASP, 6 runs (98 to 101 atoms): 827 to 1,197 s each on 16 vCPUs (AMD EPYC).", "HSE06 levels in VASP, 4 runs (98 to 101 atoms): 113 to 206 s each on 16 vCPUs (AMD EPYC, Intel Xeon).", "r²SCAN optical spectrum in VASP, 4 runs (98 to 101 atoms): 361 to 586 s each on 16 vCPUs (AMD EPYC)."]}